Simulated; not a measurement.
{"formula": "Na2CaPuCl8", "space_group": "P2/m", "property": "relaxed structure and formation energy", "method": {"name": "r²SCAN+rVV10", "program": "dft", "known_error": "On compounds of Pa to Cm in our tests, with or without rVV10, it missed over 50 measured formation enthalpies by 0.07 to 0.08 eV per atom and 147 volumes by 2.2% on average."}, "notes": ["A learned potential took the relaxation's first steps, and DFT finished it. No distortion of lower symmetry was looked for, except any that an order of spins or orbitals brings, so the crystal may be unstable against one.", "The values with spin–orbit coupling rest on a further run, with no atom moved and the spins started along c. All the others leave it out. With Pa to Cm we haven't tested the coupling's effect on the formation energy against measurement, and it can differ much between functionals and between programs.", "The hull is built from a list of measured and predicted phases of these elements, in the same method. Most of those were relaxed by a learned potential and then loosely by DFT, which in a few left the potential's cell as it was.", "In our tests the cohesive energies of Th to Cm missed by up to 1 eV per atom.", "The density takes Pu's mass number as 244.", "A label such as Cl1 counts that element's sites, in the structure's order.", "The formation energy is relative to bcc Na, fcc Ca, distorted δ-Pu (not its usual form, antiferromagnetic in r²SCAN+rVV10, unlike the real metal) and Cl₂ molecules.", "Our list of phases has no other structure of this formula, so none was compared.", "A partly filled 5f shell has several states in r²SCAN, and a calculation can end in one that is up to 0.1 eV per atom above the lowest, with another gap and another ranking of the magnetic orders.", "The moments on plutonium are the spins alone, without the orbital moment, which opposes the spin and is usually as large or larger. The real moments on plutonium, and their order, may be quite different, or they may vanish.", "Plutonium has no stable isotope, so this crystal is radioactive.", "r²SCAN+rVV10 can choose the wrong magnetic order, or give one to a crystal that really has none."], "caution": "Some of these results are doubtful; see the notes after them.", "structure": {"cell": {"a": 6.119, "b": 8.283, "c": 6.458, "beta": 91.86}, "sites": [["Na", "2i", 0, 0.2368, 0], ["Ca", "1g", 0.5, 0, 0.5], ["Pu", "1h", 0.5, 0.5, 0.5], ["Cl", "2m", 0.2376, 0, 0.1722], ["Cl", "2n", 0.2459, 0.5, 0.171], ["Cl", "4o", 0.2694, 0.265, 0.6529]], "relaxed_in": "r²SCAN+rVV10", "before_relaxation": {"source": "a calculated one from the Alexandria database", "space_group": "P2/m", "cell": {"a": 6.462, "b": 8.371, "c": 6.631, "beta": 93.8}, "sites": [["Na", "2i", 0, 0.2357, 0], ["Ca", "1g", 0.5, 0, 0.5], ["Pu", "1h", 0.5, 0.5, 0.5], ["Cl", "2m", 0.2203, 0, 0.1915], ["Cl", "2n", 0.2286, 0.5, 0.1942], ["Cl", "4o", 0.2969, 0.269, 0.6669]]}}, "values": {"formation_energy_eV_per_atom": -2.275, "energy_above_hull_meV_per_atom": 39, "cohesive_energy_eV_per_atom": 3.83, "band_gap_eV": 0.94, "gap_is_direct": true, "least_direct_gap_eV": 0.94, "density_g_per_cm3": 3.12, "volume_Å3_per_atom": 27.26, "magnetic_order": "ferromagnetic", "kind_of_order_is_decided_in_this_method": false, "net_moment_μB_per_formula_unit": 4.0, "formation_energy_with_spin_orbit_eV_per_atom": -2.284, "band_gap_with_spin_orbit_eV": 0.99, "dimensions_of_bonding": 3, "is_polar": false, "nearest_neighbours_Å": {"Pu–Cl": 2.59, "Ca–Cl": 2.61, "Na–Cl": 2.66}, "neighbours": {"Na": "6 Cl (2 at 2.66, 2 at 2.83 and 2 at 2.85 Å) [NaCl₆ octahedron, angles 80 to 97°]", "Ca": "6 Cl (2 at 2.61 and 4 at 2.81 Å) [CaCl₆ octahedron, angles 77 to 103°]", "Pu": "6 Cl (2 at 2.59 and 4 at 2.62 Å) [PuCl₆ octahedron, angles 84 to 96°]", "Cl1": "1 Ca at 2.61 Å and 2 Na at 2.66 Å", "Cl2": "1 Pu at 2.59 Å and 2 Na at 2.85 Å", "Cl3": "1 Pu at 2.62 Å, 1 Ca at 2.81 Å and 1 Na at 2.83 Å"}, "shortest_distances_of_other_pairs_Å": {"Na–Na": 3.92}, "lowest_mixture_of_other_formulas": [{"formula": "PuCl4", "space_group": "C2/c", "share_of_atoms": 0.417, "formation_energy_eV_per_atom": -2.151, "structure_is_by_analogy": true}, {"formula": "NaCl", "space_group": "Fm-3m", "share_of_atoms": 0.333, "formation_energy_eV_per_atom": -2.147, "structure_is_from": "the Materials Project"}, {"formula": "CaCl2", "space_group": "Pbca", "share_of_atoms": 0.25, "formation_energy_eV_per_atom": -2.808, "structure_is_by_analogy": true}], "energy_above_that_mixture_meV_per_atom": 39}, "notes_on_the_results": {"notes": ["A run with spin–orbit coupling can settle in several states, so it was started both afresh and from the saved density of a run without the coupling. The start from the density gives the values with the coupling, since it ended 12 meV per Pu atom below the fresh start, which had a gap of 1.14 eV. These starts can't rule out a still lower state. Each run that read the density was on the DFT code, and its time includes a repeat of the run that saved it.", "The lowest orders that were compared lie within 1 meV per magnetic atom of each other, so in this method the crystal would order only below about 10 K, if at all, unless other pairs of spins couple more strongly.", "Through its 6 Cl, Na shares edges with 2 Na, and corners with 4 Ca and 4 Pu. Through its 6 Cl, Ca shares edges with 2 Pu, and corners with 8 Na. Through its 6 Cl, Pu shares edges with 2 Ca, and corners with 8 Na.", "The CaCl₂ in the mixture lies 10 meV per atom below a measured form, which is in space group Pnnm (COD 1011280).", "The magnetic order is undecided, since the lowest states are too close to rank with confidence.", "The band gap is direct, at the zone-boundary point k = (0.5, 0, 0). Both edges of the gap belong to the majority spin. The conduction bands are as low at the zone-boundary point k = (0.5, 0.5, 0), to within 0.01 eV. r²SCAN puts the filled 5f levels of plutonium too high and the empty ones too low, so the real gap may be much wider than r²SCAN's, as it was by 1.5 to 2 eV in our tests of three dioxides. Here k is in the reciprocal axes of the conventional cell."]}, "run_times": {"relaxation_and_ground_state": ["The learned potential PET-OMat, first guess at the structure, which DFT may not use (12 atoms): 9 s on 4 vCPUs (Intel Xeon).", "r²SCAN+rVV10 single point (12 atoms, 36 k-points, spin-polarised): 2.2 min on 4 vCPUs (Intel Xeon).", "r²SCAN+rVV10 single point, 17 runs (spin-polarised): from 11 s (12 atoms, 72 k-points, light settings) to 67 s (12 atoms, 108 k-points) on 16 vCPUs, summing to 11 min.", "r²SCAN+rVV10 relaxation, 2 runs (12 atoms, spin-polarised): 78 s (36 k-points, 10 steps) and 96 s (60 k-points, 2 steps) on 16 vCPUs.", "r²SCAN+rVV10 single point with band energies, 4 runs (12 atoms, spin-polarised): from 31 s (120 k-points, bands at 46 k-points) to 51 s (120 k-points, bands at 19 k-points) on 16 vCPUs, summing to 2.7 min.", "r²SCAN+rVV10+SOC single point with band energies, 2 runs (12 atoms, 36 k-points): 3.9 min (with a search for the band edges over many further k-points) and 4.0 min (bands at 16 k-points) on 16 vCPUs.", "r²SCAN+rVV10+SOC single point with band energies (12 atoms, 36 k-points, bands at 16 k-points): 9.6 min on 4 vCPUs (Intel Xeon).", "Together these used 7.4 vCPU-hours."]}}